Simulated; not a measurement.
{"formula": "C2H4N2O2", "space_group": "P2_1/c", "property": "orbital make-up of the electronic states", "method": {"name": "r²SCAN+rVV10, with Löwdin's projections of the states", "program": "our DFT code", "known_error": "In our tests on 61 crystals, our DFT code and VASP agreed within 0.05 eV on a centre and 1 point on a share nine times in ten, but another choice of orbitals often changes a share by 10 to 60% of itself, and typically moves a centre by 0.1 eV, or by 0.3 for an early metal's d and 0.7 for a metal's p."}, "notes": ["Our DFT code projects the states on free atoms' orbitals, made orthogonal by Löwdin's method, and our own script averages over energy, so counts and shares are approximate.", "A shell's centre is the mean energy of the middle 80% of its filled states, over all its element's atoms, and its marks are the means around their 10% and 90% points. Its count includes its share of the bonds, so a formally empty shell has one too.", "What a shell has below the lowest energy that is counted, as in the 2s bands of N, O and F, is left out, so its count can be short.", "Energies are from the valence-band top, and states are counted down to −12 eV. A shell may have gaps between its marks, so its centre is a mean and needn't be a level. Weight in a distant band can pull a mark far out, and the centre too.", "The shares of the highest filled and the lowest empty state are means over any states that are degenerate with them. Those within 0.3 eV can differ, since a flatter band nearby can outweigh that state.", "The rest of the states lies in shells that aren't named, such as most elements' outer s, or in no orbital, as between the atoms.", "The remaining notes are on the crystal's structure and ground state.", "In a crystal of molecules, the gap in r²SCAN+rVV10 was typically 35 to 45% narrower than by G₀W₀ in our tests."], "caution": "The crystal's structure or ground state is in some doubt; see the notes after the results.", "structure": {"cell": {"a": 5.34, "b": 10.108, "c": 6.508, "beta": 96.14}, "sites": [["C", "4e", 0.1264, 0.1691, 0.1021], ["C", "4e", 0.3215, 0.0906, 0.1897], ["H", "4e", -0.038, 0.1179, 0.0289], ["H", "4e", 0.0425, 0.657, 0.9805], ["H", "4e", 0.2574, 0.1447, 0.6582], ["H", "4e", 0.3125, -0.0158, 0.189], ["O", "4e", 0.2914, 0.5618, 0.1391], ["O", "4e", 0.4268, 0.7363, 0.6945], ["N", "4e", 0.1115, 0.2016, 0.5974], ["N", "4e", 0.4602, 0.6414, 0.2122]], "relaxed_in": "r²SCAN+rVV10", "starting_structure": "a measured one from the Crystallography Open Database"}, "values": {"filled_shells": {"C 2p": {"electrons_per_atom": 2.6, "centre_eV": -5.11, "lower_mark_eV": -8.9, "upper_mark_eV": -0.5}, "H 1s": {"electrons_per_atom": 0.5, "centre_eV": -6.76, "lower_mark_eV": -9.6, "upper_mark_eV": -4.7}, "O 2p": {"electrons_per_atom": 4.5, "centre_eV": -3.28, "lower_mark_eV": -8.1, "upper_mark_eV": -1.1}, "N 2p": {"electrons_per_atom": 2.9, "centre_eV": -6.53, "lower_mark_eV": -9.1, "upper_mark_eV": -1.7}}, "shares_within_0.3_eV_of_the_valence_band_top_percent": {"C 2p": 47, "N 2p": 26, "O 2p": 25, "the rest": 1}, "shares_within_0.3_eV_of_the_conduction_band_bottom_percent": {"N 2p": 39, "O 2p": 35, "C 2p": 23, "the rest": 3}, "shares_of_the_highest_filled_state_percent": {"C 2p": 46, "N 2p": 28, "O 2p": 25, "the rest": 1}, "shares_of_the_lowest_empty_state_percent": {"O 2p": 37, "N 2p": 37, "C 2p": 22, "the rest": 4}}, "ground_state": {"method": "r²SCAN+rVV10", "program": "our DFT code", "energy_above_hull_meV_per_atom": 459, "magnetic_order": "none"}, "notes_on_the_results": {"notes": ["The remaining notes are on the crystal's structure and ground state.", "Its volume ends 10% smaller than in the measured structure from which it began. The calculation leaves out thermal and zero-point expansion.", "Another structure of this formula, a measured one (COD 2311095) in space group P2_1/c too, made of separate C₂H₄O₂N₂ molecules whose atoms are bonded differently, lies 227 meV per atom below the crystal."]}, "run_times": {"this_property": ["Our DFT code, r²SCAN+rVV10 single point with density of states (40 atoms, 60 k-points, 594-point k-mesh for the density of states): 70 s on 16 vCPUs (Intel Xeon)."]}}